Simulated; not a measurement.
{"formula": "CsNaSb", "space_group": "I4/mmm", "property": "refractive index and optical absorption", "method": {"name": "r²SCAN+rVV10 by independent particles, moved to HSE06's gap, without excitons, local fields, phonons or spin–orbit coupling", "program": "dft", "known_error": "In our tests on 54 crystals with direct gaps over 1.2 eV, it missed the refractive index measured below the gap by 3% on average, while Abbe numbers were about a quarter too high, and absorption near the edge was often only half the measured."}, "notes": ["Local fields, which are strong in a molecule or a molecular ion, would lower the index most along its bonds, and can halve the birefringence. If p, d or f levels of Sb form a band edge, spin–orbit coupling mixes them, which can brighten a weak or forbidden transition, though not one that parity forbids, and can shrink the spread between polarisations.", "Coordinates of k are in the reciprocal axes of the conventional cell.", "The remaining notes are on the crystal's structure and ground state.", "With spin–orbit coupling a gap in r²SCAN+rVV10 is usually too narrow, so it needn't be nearer the real one than the gap without."], "caution": "Some of these results are doubtful; see the notes after them.", "structure": {"cell": {"a": 5.474, "c": 16.432}, "sites": [["Cs", "4e", 0, 0, 0.1827], ["Na", "4c", 0, 0.5, 0], ["Sb", "4e", 0, 0, 0.4077]], "relaxed_in": "r²SCAN+rVV10", "starting_structure": "a calculated one from the Alexandria database"}, "values": {"refractive_index_at_long_wavelengths": 2.57, "electronic_permittivity": 6.62, "refractive_index_at_589_nm": 2.88, "refractive_index_at_589_nm_by_polarisation": {"across c": 2.66, "along c": 3.3}, "birefringence_at_long_wavelengths": 0.226, "birefringence_at_589_nm": 0.639, "abbe_number": null, "onset_of_direct_absorption_at_1_per_μm_eV": 0.86, "onset_above_band_gap_eV": 0.38, "onset_of_direct_absorption_at_10_per_μm_eV": 2.3, "direct_absorption_at_589_nm_per_μm": 7.9, "efficiency_of_an_ideal_solar_cell_0.5_μm_thick_by_direct_absorption_percent": 10.4}, "ground_state": {"method": "r²SCAN+rVV10", "program": "dft", "energy_above_hull_meV_per_atom": 56, "magnetic_order": "none"}, "notes_on_the_results": {"notes": ["Every transition is moved up by 0.26 eV, which makes the least direct gap 0.58 eV, as in HSE06. The band gap in HSE06 is 0.48 eV, and without phonons nothing is absorbed between the two.", "The transition across r²SCAN+rVV10's least direct gap, at a point near k = (0, 0, 0.4), is weak: its Kane energy 2|p|²/m is 0.05 eV, as a mean over polarisations (0.07 across c and 0.00 along c). That is summed over the 2 transitions within about 0.03 eV of the lowest. The first transition at that point whose mean Kane energy is 1 eV or more lies 1.09 eV higher.", "Some polarisation reaches 1 per μm at 0.73 eV, and at 1.61 eV all of them do, a spread of 0.88 eV. By axis, it is first reached at 0.73 eV across c and 1.61 eV along c. In between, the strongest absorption falls back to 1.9 per μm, at 1.18 eV.", "Up to 8 eV, the mean ε₂, smoothed by 0.1 eV, has a peak of 14 at 3.7 eV.", "Light of 589 nm lies above the direct gap, so the index there is the real part of a complex one, which we haven't tested and which can change fast with the wavelength. The mean index rises by 0.2621 from 656 to 486 nm, for an Abbe number of 7.2, which doesn't count, since the crystal absorbs at or near those wavelengths.", "Sunlight (AM1.5G) offers 66.8 mA/cm² above the band gap of 0.48 eV, of which a film 500 nm thick on a mirror, with no reflection at its front, absorbs 52.2 by direct transitions. With only the radiative loss of a perfect absorber with that gap, a film's efficiency would be 10.4%.", "Spin–orbit coupling, which is left out, narrows the least direct gap by 0.22 eV, and may move the onsets by as much. The absorption at 589 nm could then be much stronger. A solar cell's efficiency could be far from this one.", "The onsets share the error of HSE06's gap. In our tests on 27 semiconductors to which it gave under 1 eV, HSE06 missed the measured gap by 0.2 eV on average.", "The remaining notes are on the crystal's structure and ground state.", "In r²SCAN+rVV10, a gap as narrow as this crystal's is often half the real one, or less."]}, "run_times": {"this_property": ["HSE06 single point with band energies, 3 runs (6 atoms, 75 k-points): from 15 s (bands at 5 k-points) to 27 s (bands at 6 k-points) on 16 vCPUs (Intel Xeon), summing to 61 s.", "r²SCAN+rVV10 single point with independent-particle optics (6 atoms, 147 k-points, 75 bands, k·p interpolation between the k-points): 37 s on 4 vCPUs (Intel Xeon).", "r²SCAN+rVV10 single point with independent-particle optics (6 atoms, 147 k-points, 1 k-point for the optics, 10 empty bands): 22 s on 4 vCPUs (Intel Xeon).", "Together these used 20 vCPU-minutes."]}}